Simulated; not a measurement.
{"formula": "YCu2Ge2", "space_group": "I4/mmm", "property": "Bader charges", "method": {"name": "r²SCAN, with Bader's analysis of the density", "program": "our DFT code", "known_error": "In our tests on over 100 crystals, our DFT code's and VASP's mean charges of an element differed by 0.01 e in the median, and by about 0.3 e at most, in perchlorates, where our DFT code's match a calculation with all the electrons."}, "notes": ["A Bader charge is not an oxidation state: in a salt it's usually smaller, and in an alloy it also counts how the atoms share the space.", "Our own script averages the atoms' charges, and gives any maximum of the density on a bond between two like atoms of a non-metal or metalloid to those atoms.", "Electrons between the atoms, as in an electride, count as an atom's unless the density has a maximum there."], "structure": {"cell": {"a": 4.033, "c": 10.257}, "sites": [["Y", "2a", 0, 0, 0], ["Cu", "4d", 0, 0.5, 0.25], ["Ge", "4e", 0, 0, 0.3805]], "relaxed_in": "r²SCAN", "starting_structure": "a calculated one from the Materials Project"}, "values": {"mean_charges_e": {"Y": 1.71, "Cu": -0.16, "Ge": -0.69}, "mean_basin_volumes_Å3": {"Y": 15.7, "Cu": 14.2, "Ge": 19.7}}, "ground_state": {"method": "r²SCAN", "program": "our DFT code", "energy_above_hull_meV_per_atom": 0, "magnetic_order": "none"}, "run_times": {"this_property": ["Our DFT code, r²SCAN single point with Bader charges (5 atoms, 1,125 k-points): 16 s on 4 vCPUs (AMD EPYC)."]}}